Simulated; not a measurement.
{"formula": "In3AlAs4", "space_group": "P-43m", "property": "a dopant's or impurity's charge states, levels and formation energy", "of": {"defect": "Ru on Al's site"}, "series": ["Guests on Al's site in In3AlAs4 (P-43m)", "Ru on Al's site in different crystals"], "results": {"r²SCAN+rVV10": {"method": {"name": "r²SCAN+rVV10 supercell at one k-point, searched from several starting structures in PBEsol, corrected for its size, and set against HSE06's band edges, with the energies of the states that are stable or nearly so from a larger supercell of 96 atoms at four k-points", "program": "VASP 6.6.1 for the supercells and the alignment of the band edges, and our DFT code for the host's permittivities, gap in HSE06 and competing phases, with our own scripts for the search, the relaxations and the size correction", "known_error": "As it's run here, against 33 measured levels of 4d and 5d metals on a site (21 in Si or Ge), this method was 0.18 eV off on average, or 14% of the gap (35% at worst), and mostly too high, where guessing mid-gap is 26% off. Any that it didn't find in the gap (5) count as at its edge. That passed our mark. The tests of the method as it's run here weren't blind: the calculation, and our rules for which values count, were refined after results on those cases had been seen, though nothing was fitted to them. Formation energies were checked only for 8 interstitial 3d metals in Si, and were 0.43 eV (16%) from measured ones on average, and mostly too low.", "formation_energies": "They are VASP's, all raised by 0.03 eV, which is our DFT code's difference from it on single points at a charge of +1, each with its own elements. That is because VASP's PAW files here are lighter."}, "values": {"host_band_gap_in_HSE06_eV": 1.04, "stable_charges": [1, 0], "transition_levels": [{"charges": "+1/0", "above_valence_band_eV": 0.81, "below_conduction_band_eV": 0.22}], "formation_energy_with_fermi_level_at_valence_band_top_eV": {"+2": 2.11, "+1": 1.8, "0": 2.62, "-1": 3.79, "-2": 5.24}, "formation_energy_with_fermi_level_in_mid_gap_eV": 2.32, "growth_for_these_energies": {"favours_the_defect": "most", "chemical_potentials_from_elements_at_0_K_eV": {"Ru": -0.63, "Al": -0.83}, "in_equilibrium_with": ["the phases into which the crystal would decompose, in its place", "solid RuAs₂ from the Materials Project", "solid AlAs from the Materials Project", "solid Ru₂Al₃ from the Materials Project"]}, "unpaired_electrons": {"+1": 0, "0": 1}, "capture_of_a_carrier": {"check_of_the_relaxation_energy": {"method": "r²SCAN+rVV10 in VASP, on its own structures, corrected for each cell's size", "in_the_first_supercell_at_one_k_point_eV": 0.15, "in_96_atoms_with_four_k_points_eV": 0.11}, "charge_before": 0, "captures": "hole", "zero_phonon_line_eV": 0.81, "relaxation_energy_eV": 0.15, "mean_phonon_energy_meV": 20, "huang_rhys_factor": 7.6, "classical_barrier_to_nonradiative_capture_eV": 0.73, "emission_peak_if_radiative_eV": 0.66, "emission_width_at_300_K_eV": 0.21}}, "bader_charges": {"method": "Bader's partition of r²SCAN+rVV10's density in our DFT code, on VASP's structures and spins, in units of e. They are usually much smaller than formal charges.", "by_the_cell's_charge": {"+1": {"guest": 0.16, "atom_that_it_replaces": 2.08, "nearest_neighbours": [{"element": "As", "count": 4, "mean_charge": -0.58, "in_the_perfect_crystal": -1.15}]}, "0": {"guest": 0.14, "atom_that_it_replaces": 2.08, "nearest_neighbours": [{"element": "As", "count": 4, "mean_charge": -0.63, "in_the_perfect_crystal": -1.15}]}}}, "second_code": {"method": "Our DFT code repeated the stable states in r²SCAN+rVV10 as single points on VASP's structures and spins, with its own PAW files and its own energies of the elements. It then searched each for a lower electronic state, with the spin free and the atoms held. The structures, the band edges, any change in a larger supercell and any hydrogen-like estimate are taken from the first calculation, so those aren't checked.", "levels_above_valence_band": {"(+1/0)": {"VASP_eV": 0.81, "dft_eV": 0.81, "difference_as_percent_of_the_gap": -0.5}}, "formation_energy_from_the_elements_in_mid_gap": {"VASP_eV": 2.49, "dft_eV": 2.52, "difference_as_percent": 1.1}, "search_by_charge": {"+1": "It found no state more than 0.05 eV lower.", "0": "It found no state more than 0.05 eV lower."}}, "g0w0": {"method": "Our DFT code ran G₀W₀ from r²SCAN, without spin–orbit coupling, on the host's own cell, with a k-mesh of 3×3×3, and on the defect's closed shells, with the supercell's 48 sites and one k-point. A closed shell's quasiparticle gives the level with the atoms held, and our own code corrects that for the cell's size, taking its charge as a point. VASP's energy of the relaxation that follows is added where an electron leaves, and subtracted where one arrives. A level that takes several electrons at once is the mean of its steps. These levels weren't converged in the cell's size or checked against measurements, and a d or f level can depend strongly on the functional from which G₀W₀ starts.", "host's_gap_eV": 1.07, "levels": {"(+1/0)": {"r²SCAN+rVV10's_level_as_percent_of_HSE06's_gap": 79, "G₀W₀'s_level_above_its_valence_band_eV": 0.91, "as_percent_of_its_gap": 85, "steps": [{"from_charge": 1, "to_charge": 0, "G₀W₀'s_level_with_the_atoms_held_eV": 0.95, "r²SCAN+rVV10's_relaxation_energy_eV": 0.15, "change_in_a_larger_supercell_eV": 0.11}]}}}}, "HSE06": {"method": {"name": "HSE06 supercell at one k-point, with the atoms relaxed from where r²SCAN+rVV10 left them after a search in PBEsol, and corrected for its size, with r²SCAN+rVV10's changes of energy in a larger supercell of 96 atoms at four k-points", "program": "Our DFT code, after the semilocal runs in VASP 6.6.1, with our own scripts for the search, the relaxations and the size correction", "known_error": "As it's run here, against 33 measured levels of 4d and 5d metals on a site (21 in Si or Ge), this method was 0.12 eV off on average, or 10% of the gap (32% at worst), and mostly too high, where guessing mid-gap is 26% off. Any that it didn't find in the gap (6) count as at its edge. That passed our mark. The tests of the method as it's run here weren't blind: the calculation, and our rules for which values count, were refined after results on those cases had been seen, though nothing was fitted to them."}, "values": {"host_band_gap_eV": 1.04, "stable_charges": [1, 0], "transition_levels": [{"charges": "+1/0", "above_valence_band_eV": 0.74, "below_conduction_band_eV": 0.3}], "capture_of_a_carrier": {"check_of_the_relaxation_energy": {"method": "r²SCAN+rVV10 in VASP, on its own structures, corrected for each cell's size", "in_the_first_supercell_at_one_k_point_eV": 0.15, "in_96_atoms_with_four_k_points_eV": 0.11}, "charge_before": 0, "captures": "hole", "zero_phonon_line_eV": 0.74, "relaxation_energy_eV": 0.19, "mean_phonon_energy_meV": 21, "huang_rhys_factor": 9.1, "classical_barrier_to_nonradiative_capture_eV": 0.39, "emission_peak_if_radiative_eV": 0.55, "emission_width_at_300_K_eV": 0.24}}}, "DD-RSH-CAM": {"method": {"name": "DD-RSH-CAM supercell at one k-point, with the atoms relaxed from where r²SCAN+rVV10 left them after a search in PBEsol, and corrected for its size, with r²SCAN+rVV10's changes of energy in a larger supercell of 96 atoms at four k-points", "program": "Our DFT code, after the semilocal runs in VASP 6.6.1, with our own scripts for the search, the relaxations and the size correction", "known_error": "As it's run here, against 31 measured levels of 4d and 5d metals on a site (21 in Si or Ge), this method was 0.17 eV off on average, or 13% of the gap (32% at worst), and mostly too high, where guessing mid-gap is 25% off. Any that it didn't find in the gap (6) count as at its edge. That passed our mark. It gave no value for 2 more. The tests of the method as it's run here weren't blind: the calculation, and our rules for which values count, were refined after results on those cases had been seen, though nothing was fitted to them."}, "values": {"host_band_gap_eV": 1.15, "stable_charges": [1, 0, -1], "transition_levels": [{"charges": "+1/0", "above_valence_band_eV": 0.71, "below_conduction_band_eV": 0.45}, {"charges": "0/-1", "above_valence_band_eV": 1.04, "below_conduction_band_eV": 0.11}], "capture_of_a_carrier": {"check_of_the_relaxation_energy": {"method": "r²SCAN+rVV10 in VASP, on its own structures, corrected for each cell's size", "in_the_first_supercell_at_one_k_point_eV": 0.15, "in_96_atoms_with_four_k_points_eV": 0.11}, "charge_before": 0, "captures": "hole", "zero_phonon_line_eV": 0.71, "relaxation_energy_eV": 0.21, "mean_phonon_energy_meV": 22, "huang_rhys_factor": 9.8, "classical_barrier_to_nonradiative_capture_eV": 0.29, "emission_peak_if_radiative_eV": 0.5, "emission_width_at_300_K_eV": 0.25}}}}, "formation_energy_from_the_elements_in_mid_gap": {"about": "The guest comes from its element at 0 K, and any atom that it replaces returns to its own, so no compound limits their chemical potentials. The Fermi level is in the middle of HSE06's gap, and each method has its own lowest charge there. The elements have r²SCAN's structures and magnetic orders in each method, but for weak moments and moves worth under 0.05 eV, and any change that r²SCAN found in a larger supercell is added in each. Unless it's noted otherwise, the r²SCAN and rev-vdW-DF2 values are VASP's, shifted by our DFT code's difference from it on single points in r²SCAN. The HSE06 value comes from the same code and supercells as its levels, with no dispersion forces. The rev-vdW-DF2 value comes from single points in VASP on r²SCAN's structures and spins, at each charge within 0.5 eV of the lowest in r²SCAN. HSE06's and rev-vdW-DF2's formation energies haven't been checked against measurements. HSE06's value rests on elemental Ru, and a hybrid is poorly suited to a metal with partly filled d bands.", "r²SCAN+rVV10": {"program": "VASP, shifted towards our DFT code", "charge": 1, "energy_eV": 2.52}, "HSE06": {"program": "our DFT code", "charge": 1, "energy_eV": 2.29, "by_charge_with_fermi_level_at_valence_band_top_eV": {"+1": 1.77, "0": 2.51}}, "rev-vdW-DF2": {"program": "VASP, shifted towards our DFT code", "charge": 1, "energy_eV": 2.38}, "agreement": {"on_the_sign": "they agree", "spread_eV": 0.23, "spread_as_percent_of_the_mean_size": 10}}, "explaining_quantities": {"about": "These are for the first supercell, and the charges that came out stable, except those whose energy is only an estimate. Each functional relaxes from the last one's structure, and stops once it's predicted to gain under 8 meV more (16 in r²SCAN, after its first step), so distances may be a few hundredths of an Å off its own minimum, or still the last one's. One k-point can split bonds that should be equal, by as much as 6% for a soft centre in a narrow gap, and so a splitting of that size doesn't show a real distortion. A guest's move off its site may be false too. Orbitals are Kohn–Sham ones at the supercell's one k-point, which misses the band edges, and count from that functional's own valence-band top with no correction for the cell's charge, so they aren't transition levels. The nearest atoms needn't all be bonded.", "host_band_edges_on_r²SCAN+rVV10's_structure_with_the_mean_potentials_aligned": {"r²SCAN+rVV10": {"valence_band_top_eV": 0.0, "conduction_band_bottom_eV": 0.74}, "HSE06": {"valence_band_top_eV": -0.17, "conduction_band_bottom_eV": 0.87}}, "host_static_permittivity_in_r²SCAN_principal_values": [13.6, 13.6, 13.6], "r²SCAN+rVV10": {"moments_and_shares": "within VASP's atomic spheres", "nearest_atoms_of_the_replaced_atom_Å": {"As": [2.48, 2.48, 2.48, 2.48]}, "by_charge": {"+1": {"nearest_atoms_Å": {"As": [2.37, 2.37, 2.38, 2.38]}, "guest_off_its_site_Å": 0.01, "largest_move_of_a_host_atom_Å": 0.11, "the_cell's_moment_μB": 0, "highest_filled_orbital": {"eV": -0.23, "percent_on_the_guest": 42}, "lowest_empty_orbital": {"eV": 0.76, "percent_on_the_guest": 50}}, "0": {"nearest_atoms_Å": {"As": [2.38, 2.39, 2.4, 2.4]}, "guest_off_its_site_Å": 0.1, "largest_move_of_a_host_atom_Å": 0.16, "the_cell's_moment_μB": 1, "moment_on_the_guest_μB": 0.54, "highest_filled_orbital": {"eV": 0.52, "percent_on_the_guest": 46}, "lowest_empty_orbital": {"eV": 0.98, "percent_on_the_guest": 52}}}}, "HSE06": {"moments_and_shares": "Hirshfeld's and Voronoi's, in our DFT code", "nearest_atoms_of_the_replaced_atom_Å": {"As": [2.48, 2.48, 2.48, 2.48]}, "by_charge": {"+1": {"no_atom_moved_in_this_functional": true, "nearest_atoms_Å": {"As": [2.37, 2.37, 2.38, 2.38]}, "guest_off_its_site_Å": 0.01, "largest_move_of_a_host_atom_Å": 0.11, "the_cell's_moment_μB": 0, "highest_filled_orbital": {"eV": -0.41, "percent_on_the_guest": 17}, "lowest_empty_orbital": {"eV": 1.13, "percent_on_the_guest": 33}}, "0": {"nearest_atoms_Å": {"As": [2.39, 2.39, 2.41, 2.41]}, "guest_off_its_site_Å": 0.11, "largest_move_of_a_host_atom_Å": 0.16, "the_cell's_moment_μB": 1, "moment_on_the_guest_μB": 0.6, "highest_filled_orbital": {"eV": 0.34, "percent_on_the_guest": 27}, "lowest_empty_orbital": {"eV": 1.37, "percent_on_the_guest": 36}}}}, "DD-RSH-CAM": {"moments_and_shares": "Hirshfeld's and Voronoi's, in our DFT code", "nearest_atoms_of_the_replaced_atom_Å": {"As": [2.48, 2.48, 2.48, 2.48]}, "by_charge": {"+1": {"no_atom_moved_in_this_functional": true, "nearest_atoms_Å": {"As": [2.37, 2.37, 2.38, 2.38]}, "guest_off_its_site_Å": 0.01, "largest_move_of_a_host_atom_Å": 0.11, "the_cell's_moment_μB": 0, "highest_filled_orbital": {"eV": -0.46, "percent_on_the_guest": 9}, "lowest_empty_orbital": {"eV": 1.23, "percent_on_the_guest": 33}}, "0": {"nearest_atoms_Å": {"As": [2.39, 2.39, 2.41, 2.41]}, "guest_off_its_site_Å": 0.11, "largest_move_of_a_host_atom_Å": 0.16, "the_cell's_moment_μB": 1, "moment_on_the_guest_μB": 0.72, "highest_filled_orbital": {"eV": 0.23, "percent_on_the_guest": 22}, "lowest_empty_orbital": {"eV": 1.42, "percent_on_the_guest": 34}}, "-1": {"nearest_atoms_Å": {"As": [2.43, 2.43, 2.43, 2.43]}, "guest_off_its_site_Å": 0.01, "largest_move_of_a_host_atom_Å": 0.13, "the_cell's_moment_μB": 2, "moment_on_the_guest_μB": 1.47, "highest_filled_orbital": {"eV": 0.42, "percent_on_the_guest": 25}, "lowest_empty_orbital": {"eV": 1.57, "percent_on_the_guest": 34}}}}}, "structure": {"host": {"relaxed_in": "r²SCAN+rVV10", "relaxed_by": "our DFT code", "cell": {"a": 5.973}, "sites": [["In", "3c", 0, 0.5, 0.5], ["Al", "1a", 0, 0, 0], ["As", "4e", 0.2392, 0.2392, 0.2392]], "starting_structure": "an ordered model of a disordered alloy, made by putting other elements into a structure from the Materials Project or the Crystallography Open Database and relaxing it with the learned potential PET-OMat"}, "defect_in_r²SCAN+rVV10": {"supercell_vectors_Å": [[-5.973, -5.973, 5.973], [-5.973, 5.973, 5.973], [-5.973, 0.0, -11.945]], "the_16_nearest_atoms_from_the_guest_by_charge_Å": {"+1": [["As", 1.38, 1.37, 1.36], ["As", -1.36, 1.37, -1.38], ["As", 1.38, -1.36, -1.38], ["As", -1.38, -1.38, 1.37], ["In", 0.05, -2.98, 2.97], ["In", -2.97, -2.98, -0.04], ["In", -0.01, 2.99, 2.97], ["In", 2.98, -2.97, 0.02], ["In", -0.03, -2.97, -2.99], ["In", -2.98, 0.03, 2.99], ["In", -2.98, 2.99, 0.01], ["In", 3.0, -0.03, 2.97], ["In", -2.98, -0.03, -2.99], ["In", 0.03, 2.99, -2.99], ["In", 3.0, 2.99, -0.03], ["In", 2.99, 0.03, -3.0]], "0": [["As", 1.36, 1.43, 1.34], ["As", -1.36, 1.44, -1.33], ["As", 1.47, -1.24, -1.43], ["As", -1.47, -1.24, 1.44], ["In", 0.01, -2.84, 2.96], ["In", 0.0, -2.84, -2.96], ["In", -2.99, -2.86, 0.01], ["In", 3.0, -2.86, -0.01], ["In", -2.98, 0.09, -2.96], ["In", 2.98, 0.09, 2.96], ["In", 0.0, 3.04, -2.95], ["In", 0.0, 3.05, 2.95], ["In", 2.98, 3.05, -0.01], ["In", -2.98, 3.06, 0.01], ["In", -3.04, 0.1, 3.04], ["In", 3.04, 0.1, -3.04]]}}}, "notes": {"on all the methods": ["Charges from +3 to −3 were calculated, in a supercell of 48 atoms whose images lie 10.3 Å apart. There, at one mean-value k-point, away from Γ, VASP relaxed 49 defect structures with PBEsol, and then, with r²SCAN+rVV10, the best at each charge that the defect held. A relaxation stops, often at its first step in the second functional, once it is predicted to gain under 4 meV more in the first or 8 meV in the second (16 after its first step), and that gain is counted. One that runs out of steps may have up to 50 meV left. The size correction (after Kumagai and Oba) uses a static permittivity of 13.6. Of the structures in PBEsol, 20 began from random distortions, at charges of +2, +1, 0, −1 and −2. Where PBEsol left other forms near the best there, the lowest few were relaxed in r²SCAN+rVV10 too. That stage found no clearly lower state that is counted.", "Only the nearest neighbours are listed, so longer bonds may be left out.", "Every value leaves out spin–orbit coupling, which in r²SCAN+rVV10 narrows the host's gap by 0.10 eV (14%).", "The host was relaxed with its symmetry kept. On a coarser k-mesh that both codes took, VASP's gap with the supercell's PAW files differs from our DFT code's in HSE06 by −0.013 eV (−1.3%), and in DD-RSH-CAM by −0.074 eV (−6.4%). The conduction-band bottom is set by our DFT code's gap, so depths below it from VASP's cells would change by as much against VASP's own.", "DD-RSH-CAM's share of exact exchange comes from the electronic permittivity in r²SCAN, and wasn't made self-consistent. Fitted to the screening in the random-phase approximation on r²SCAN's bands, its inverse range is 1.17 Å⁻¹.", "The search can still miss a lower structure. In 91 settled defects of a random sample, twelve further random starting structures at each charge that they held lowered the least energy at some Fermi level by over 0.1 eV in 11, in r²SCAN's first supercell. The median of those falls was 0.4 eV (17% of the gap), and the largest 1.9 eV. Counting unstable charges too, 27 of 424 states fell by over 0.1 eV. This record's values include no such further random structures.", "To scale any error here, 0.1 eV is 9.6% of this crystal's gap in HSE06. The tests and other runs of ours that the methods' notes cite mostly used earlier builds of the programs."], "on r²SCAN+rVV10": ["Aligned by the mean electrostatic potential, HSE06's valence-band top lies 0.17 eV below r²SCAN+rVV10's, and its conduction-band bottom 0.13 eV above r²SCAN+rVV10's, whose gap is 0.74 eV with the supercell's settings. Unless it is said below, a deep level stays put while those edges move, so its depth changes by that edge's shift.", "With r²SCAN+rVV10, VASP also relaxed the states that are stable or nearly so in a larger supercell, of 96 atoms whose images lie 14.6 Å apart, and corrected them likewise. That changed their energies by −0.26 eV at +1, −0.15 eV at 0 and −0.08 eV at −1. In that cell they and the perfect crystal were last relaxed with four k-points in place of one, which by itself changed their energies by up to 0.05 eV. The results include those changes, while the structures and the relaxation that follows a capture are the first cell's. Any other charge takes the change of the nearest one that was repeated. Counting from the valence-band top, the first cell alone gave (+1/0) at 0.70 eV. A still larger cell might move (+1/0) and the formation energy by up to as much again, either way.", "No negative state was found to be stable in the gap (though the crossing (0/−1) lies only 0.14 eV inside the conduction band).", "At a charge of 0, with one unpaired electron and 70% of the atoms' spin on one Ru, it has 4 As at 2.39 Å, where Al had 4 As at 2.47 Å. At a charge of +1, it has 4 As at 2.38 Å, where Al had 4 As at 2.47 Å.", "These energies put the crystal 8 meV per atom above its competing phases of other formulas, which is within the functional's error, so it is taken as level with them, which narrows the chemical potentials' range or fixes them.", "At a charge of 0 the defect can capture a hole from the valence-band top, which frees 0.81 eV. The atoms then move, by 2.9 amu^½ Å in mass-weighted distance, and give 0.15 eV to phonons, so the emission peaks at 0.66 eV. Of that relaxation, 0.04 eV is the correction for the cell's size, mostly for the ions' polarisation beyond it. The motion and its forces are only those within the cell. By the forces that set off that motion, the phonons' mean energy is 20 meV, and so the Huang–Rhys factor is 7.6. That makes the band 0.13 eV wide at half its height in the cold, and 0.21 eV at 300 K. The two states' parabolas cross 0.73 eV up, which is the classical barrier to capture without light. Any error in HSE06's gap passes into these energies. Stiff modes rule the phonons' mean energy, so the Huang–Rhys factor is a lower bound. This isn't the light of a transition within Ru's own d or f shells, which wasn't calculated. In our tests of an earlier version of this method in GaN, emission peaks were 0.15 to 0.9 eV too low, or 4 to 26% of its gap.", "Where Ru has a partly filled d or f shell, its levels are less sure, since r²SCAN misplaces such a shell.", "With the Fermi level at the valence-band top, the formation energy is 7.44 eV at a charge of −3. By these runs that charge is never stable, and in a larger cell the defect may not keep it.", "The chemical potentials rest on energies at 0 K in r²SCAN+rVV10, by our DFT code, of the elements, the host and any competing phases, each relaxed within its symmetry and searched for lower magnetic states in small cells. Those phases were picked from lists of known and predicted crystals by earlier calculations and learned potentials' estimates, so one may have been missed. Unmeasured cells that seem to be only the host with a little of the guest weren't counted."], "on HSE06": ["Our DFT code then relaxed the perfect cell and eight of the defect's structures in HSE06, on the same lattice but without dispersion forces. The perfect cell's atoms hardly moved. The valence-band top and the gap of 1.04 eV are HSE06's by our DFT code for the crystal's own cell, whose atoms were relaxed likewise, but on a k-mesh and with its symmetry kept. That hardly changed the gap.", "At each structure's end our DFT code searched for a lower electronic state, with the net spin free. The atoms were held in that search, so it can miss a state that is lower only once they have moved. For the states that count it found none more than 0.03 eV lower.", "With r²SCAN+rVV10, VASP also relaxed the states that are stable or nearly so in a larger supercell, of 96 atoms whose images lie 14.6 Å apart, and corrected them likewise. That changed their energies by −0.26 eV at +1, −0.15 eV at 0 and −0.08 eV at −1. In that cell they and the perfect crystal were last relaxed with four k-points in place of one, which by itself changed their energies by up to 0.05 eV. HSE06 wasn't run in that cell, and its energies at those charges are given the same changes. A still larger cell might move a level by up to as much again, either way. Any other charge takes the change of the nearest one that was repeated.", "As the Fermi level rises through the gap, the defect's charge goes from +1 to 0. (+1/0) lies 0.74 eV above the valence-band top and 0.30 eV below the conduction-band bottom. No negative state was found to be stable in the gap (though the crossing (0/−1) lies only 0.07 eV inside the conduction band).", "Counting from the valence-band top, the study from r²SCAN+rVV10's energies, in the same gap, has (+1/0) at 0.81 eV.", "At a charge of 0, with one unpaired electron and 60% of the atoms' spin on one Ru, it has 4 As at 2.40 Å, where Al had 4 As at 2.47 Å. At a charge of +1, it has 4 As at 2.38 Å, where Al had 4 As at 2.47 Å.", "The defect's own relaxation in HSE06 gained 0.01 eV at +3, 0.00 eV at +2, 0.00 eV at +1, 0.00 eV at 0, 0.01 eV at −1, 0.03 eV at −2 and 0.01 eV at −3.", "At a charge of 0 the defect can capture a hole from the valence-band top, which frees 0.74 eV. The atoms then move, by 3.1 amu^½ Å in mass-weighted distance, and give 0.19 eV to phonons, so the emission peaks at 0.55 eV. Of that relaxation, 0.04 eV is the correction for the cell's size, mostly for the ions' polarisation beyond it. The motion and its forces are only those within the cell. By the forces that set off that motion, the phonons' mean energy is 21 meV, and so the Huang–Rhys factor is 9.1. That makes the band 0.15 eV wide at half its height in the cold, and 0.24 eV at 300 K. The two states' parabolas cross 0.39 eV up, which is the classical barrier to capture without light. Any error in HSE06's gap passes into these energies. Stiff modes rule the phonons' mean energy, so the Huang–Rhys factor is a lower bound. This isn't the light of a transition within Ru's own d or f shells, which wasn't calculated. This hybrid's light, as it's calculated here, wasn't checked against measurement.", "Where Ru has a partly filled d or f shell, its levels are less sure, since its starting structures and spins come from semilocal functionals, and a hybrid too can misplace such a shell."], "on DD-RSH-CAM": ["Our DFT code then relaxed the perfect cell and eight of the defect's structures in DD-RSH-CAM, on the same lattice but without dispersion forces. The perfect cell's atoms hardly moved. The valence-band top and the gap of 1.15 eV are DD-RSH-CAM's by our DFT code for the crystal's own cell, whose atoms were relaxed likewise, but on a k-mesh and with its symmetry kept. That hardly changed the gap. DD-RSH-CAM's share of exact exchange falls from 100% at short range to 9% at long range, which is the inverse of the crystal's electronic permittivity, and is half way between at 0.4 Å.", "At each structure's end our DFT code searched for a lower electronic state, with the net spin free. The atoms were held in that search, so it can miss a state that is lower only once they have moved. For the states that count it found none more than 0.03 eV lower.", "With r²SCAN+rVV10, VASP also relaxed the states that are stable or nearly so in a larger supercell, of 96 atoms whose images lie 14.6 Å apart, and corrected them likewise. That changed their energies by −0.26 eV at +1, −0.15 eV at 0 and −0.08 eV at −1. In that cell they and the perfect crystal were last relaxed with four k-points in place of one, which by itself changed their energies by up to 0.05 eV. DD-RSH-CAM wasn't run in that cell, and its energies at those charges are given the same changes. A still larger cell might move a level by up to as much again, either way. Any other charge takes the change of the nearest one that was repeated.", "As the Fermi level rises through the gap, the defect's charge goes from +1 to 0, then −1. (+1/0) lies 0.71 eV above the valence-band top and 0.45 eV below the conduction-band bottom. (0/−1) lies 1.04 eV above the valence-band top and 0.11 eV below the conduction-band bottom.", "Counting from the valence-band top, the study from r²SCAN+rVV10's energies, in HSE06's gap of 1.0 eV, has (+1/0) at 0.81 eV. That puts (+1/0) 0.22 eV below HSE06's conduction-band bottom.", "At a charge of −1, with two unpaired electrons and 73% of the atoms' spin on one Ru, it has 4 As at 2.43 Å, where Al had 4 As at 2.47 Å. At a charge of 0, with one unpaired electron and 71% of the atoms' spin on one Ru, it has 4 As at 2.40 Å, where Al had 4 As at 2.47 Å. At a charge of +1, it has 4 As at 2.38 Å, where Al had 4 As at 2.47 Å.", "The defect's own relaxation in DD-RSH-CAM gained 0.01 eV at +3, 0.01 eV at +2, 0.00 eV at +1, 0.01 eV at 0, 0.03 eV at −1, 0.06 eV at −2 and 0.02 eV at −3.", "At a charge of 0 the defect can capture a hole from the valence-band top, which frees 0.71 eV. The atoms then move, by 3.2 amu^½ Å in mass-weighted distance, and give 0.21 eV to phonons, so the emission peaks at 0.50 eV. Of that relaxation, 0.04 eV is the correction for the cell's size, mostly for the ions' polarisation beyond it. The motion and its forces are only those within the cell. By the forces that set off that motion, the phonons' mean energy is 22 meV, and so the Huang–Rhys factor is 9.8. That makes the band 0.16 eV wide at half its height in the cold, and 0.25 eV at 300 K. The two states' parabolas cross 0.29 eV up, which is the classical barrier to capture without light. Any error in DD-RSH-CAM's gap passes into these energies. Stiff modes rule the phonons' mean energy, so the Huang–Rhys factor is a lower bound. This isn't the light of a transition within Ru's own d or f shells, which wasn't calculated. This hybrid's light, as it's calculated here, wasn't checked against measurement.", "Where Ru has a partly filled d or f shell, its levels are less sure, since its starting structures and spins come from semilocal functionals, and a hybrid too can misplace such a shell.", "The level (0/−1) lies so near the conduction-band bottom that the charge −1 may not be stable."]}, "run_times": ["HSE06 single point, with a search for lower states, in our DFT code, 2 runs (48 atoms): 199 to 262 s each on 8 vCPUs (AMD EPYC, Intel Xeon).", "HSE06 relaxation, with a search for lower states, in our DFT code, 9 runs (48 atoms): 180 to 1,721 s each on 8 vCPUs (AMD EPYC, Intel Xeon).", "HSE06 band edges of the host in our DFT code, 2 runs (8 atoms): 14 to 26 s each on 16 vCPUs (AMD EPYC, Intel Xeon).", "HSE06 relaxation of the host's own cell in our DFT code (8 atoms): 22 s on 8 vCPUs (Intel Xeon).", "DD-RSH-CAM single point, with a search for lower states, in our DFT code, 2 runs (48 atoms): 158 to 219 s each on 8 vCPUs (AMD EPYC).", "DD-RSH-CAM relaxation, with a search for lower states, in our DFT code, 9 runs (48 atoms): 167 to 2,535 s each on 8 vCPUs (AMD EPYC, Intel Xeon).", "DD-RSH-CAM band edges of the host in our DFT code, 2 runs (8 atoms): 13 to 25 s each on 16 vCPUs (AMD EPYC, Intel Xeon).", "DD-RSH-CAM relaxation of the host's own cell in our DFT code (8 atoms): 57 s on 8 vCPUs (Intel Xeon).", "HSE06 single point of a reference in our DFT code, 2 runs (1 to 2 atoms): 7 to 35 s each on 8 vCPUs (AMD EPYC).", "r²SCAN+rVV10 single point, with a search for lower states, in our DFT code, 3 runs (48 atoms): 118 to 172 s each on 8 vCPUs (Intel Xeon).", "r²SCAN+rVV10 single point of a reference in our DFT code, 2 runs (1 to 2 atoms): 2 to 4 s each on 8 vCPUs (AMD EPYC).", "G₀W₀ of the host in our DFT code (8 atoms): 19 s on 16 vCPUs (Intel Xeon).", "G₀W₀ of a doped supercell in our DFT code (48 atoms): 63 s on 16 vCPUs (Intel Xeon)."]}